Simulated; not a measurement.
{"property": "adsorption energy", "adsorbate": "H", "adsorbate_name": "hydrogen atom", "adsorbate_formula": "H", "surface": "bare W(110)", "series": ["Adsorption of single atoms on bare W(110), changing the element", "Adsorption of H on the close-packed faces of bare metals, changing the metal", "Adsorption of H on the metals, nitrides and oxides that meet in selective deposition, changing the surface"], "definition": "The energy of the slab with one adsorbate, less those of the relaxed clean slab and the free adsorbate, so that a negative one means binding. It has no zero-point, thermal or spin–orbit term.", "method": "Plane-wave PAW DFT, with a dipole correction and Gaussian smearing of 0.2 eV, extrapolated to none. r²SCAN+rVV10 relaxed the slabs at a cutoff of 570 eV with a Γ-centred 3×3 mesh. rev-vdW-DF2, vdW-DF2 and RPBE each relaxed the lowest structure and its references again, with no search of its own (so a looser form may be lower in it) and with the slab scaled to its own lattice, at 510 eV (570 for vdW-DF2). The free adsorbate is in a box, at Γ with 0.01 eV of smearing. The DFT code's cutoffs are the middle of a smooth edge, and its single points have its search for lower electronic states. The slab's runs have no spin, and that with the adsorbate was tested for a magnetic state.", "slab": "The slab was cut from the bulk crystal, with 4 atomic layers. The lowest 2 are held at the bulk's places. Its cell has 64 W, and one adsorbate on one side, which is 0.88 per nm².", "search": "The learned potential PET-MAD with D3 and another learned potential proposed poses from 128 starts and 16 further moves. DFT took a few steps in 3 trials, and went on to relax 3. The search didn't look for reactions with the surface or for sites beneath it, which may lie lower. Starts were put in contact, so a barrier may lie between the gas and a structure here.", "known_errors": "Against 21 measured energies of atoms, CH₃, CO and NO on late transition metals, most at a higher coverage than ours, r²SCAN+rVV10 failed our check. It missed them by 0.55 eV on average (23% of their mean), always binding too strongly, and changes between like cases by 0.14 eV (38%). The other methods' errors in the energies were 20% in rev-vdW-DF2, 8% in vdW-DF2 and 8% in RPBE. For CO and NO alone r²SCAN+rVV10's error was 51%, and it put CO on another site on 4 of 5 metals where it is measured on top. Against the RPA on its own structures, on Cu, Ru, Mo and TiN, r²SCAN+rVV10 bound molecules more strongly by 0.42 eV on average (44%, in 38 cases), and atoms and radicals by 0.45 eV (12%, in 17). rev-vdW-DF2 did so by 21% and 13%. In 70 random cases, two searches that were at least as thorough as this one differed by over 0.05 eV in five (by up to 1.2 eV, or about 50%), and in a sixth only one of them found a minimum with the molecule whole. So a lower structure is missed in a few per cent or more. In 25 cases, 1.3 to 2 times the area moved the energy by 0.02 eV on average (1%), and 0.19 at most. On ten metallic faces two more held layers moved CO's and O's energies by 0.06 eV on average (2%), and by 0.13 at most.", "adsorption_energy_eV": {"r²SCAN+rVV10": -3.22, "rev-vdW-DF2": -3.16, "vdW-DF2": -2.95, "RPBE": -2.93}, "agreement": "The 4 functionals agree on the sign. They span 0.29 eV, or 9% of r²SCAN+rVV10's value.", "the_same_from_half_of_H2_eV": {"r²SCAN+rVV10": -0.88, "rev-vdW-DF2": -0.73, "vdW-DF2": -0.5, "RPBE": -0.64}, "in_r²SCAN+rVV10": {"geometry": {"about": "A bond here is a distance within 0.4 Å of the sum of two covalent radii, or 0.3 Å with H.", "binding": "It is bonded to 3 W of the surface, in a hollow with no atom of the next layer beneath it.", "bonds_to_the_surface": {"adsorbate H to surface W": {"ang": [1.92, 2.04, 2.04], "bond_index_ICOBI": [0.27, 0.2, 0.2]}}, "height_of_its_lowest_H_over_the_outermost_W_ang": 1.09, "largest_move_in_the_slab_but_for_H_ang": {"W": 0.03}, "shortest_distance_to_its_periodic_images_ang": 10.95}, "parts_of_the_energy_eV": {"straining_the_slab": 0.02, "joining_the_two_in_those_shapes": -3.24}, "rVV10's_term_within_the_whole_eV": -0.04, "bader_charges_e": {"net_on_the_adsorbate's_atoms": -0.5, "at_its_closest_bonds_before_and_after": {"surface W": [-0.06, 0.13]}}, "work_function_clean_and_covered_eV": [4.99, 4.96], "d_band_centre_of_the_clean_site_from_the_fermi_level_eV": {"W": 0.0}, "moments_muB": {"free_adsorbate": 1.0, "clean_slab": 0.0, "slab_with_the_adsorbate": 0.0, "of_which_on_the_adsorbate_by_hirshfeld": 0.0}, "vibrations": {"about": "Harmonic and unscaled. The slab is fixed. Modes against the surface are rough, and those under 100 cm⁻¹ aren't listed.", "adsorbed_per_cm": [1245, 857, 785], "change_of_zero_point_energy_on_adsorption_eV": 0.18}, "other_relaxed_structures": [{"binding": "It is bonded to 2 W of the surface.", "closest_bonds": ["adsorbate H to surface W, 1.89 Å", "adsorbate H to surface W, 1.89 Å"], "energy_from_the_same_zero_eV": -3.12}], "structure": {"about": "In Å, from the slab's nearest atom, with z along the outward normal.", "cell_ang": [[10.951, 0.0, 0.0], [-3.65, 10.325, 0.0], [0.0, 0.0, 24.0]], "adsorbate": ["H 1.29 -0.91 1.09"], "nearest_atoms_of_the_slab": ["W 0.00 0.00 0.00", "W 2.77 -0.02 0.01", "W 0.94 -2.60 0.01", "W 3.69 -2.61 -0.01", "W 1.84 -1.30 -2.17", "W 1.83 2.57 -0.01", "W -1.81 -2.59 -0.01", "W 0.93 1.28 -2.17", "W -0.90 -1.30 -2.17", "W -0.90 2.57 -0.01"]}}, "as_the_other_functionals_relaxed_it": {"rev-vdW-DF2": {"lattice_longer_by_percent": 0.3, "bond_from_its_H_to_W_ang": 1.92}, "vdW-DF2": {"lattice_longer_by_percent": 2.7, "bond_from_its_H_to_W_ang": 1.93}, "RPBE": {"lattice_longer_by_percent": 1.1, "bond_from_its_H_to_W_ang": 1.93}}, "orbital_levels_from_the_vacuum_eV": {"about": "An empty level within 1.2 eV of the vacuum is left out.", "r²SCAN+rVV10": {"free_adsorbate": {"highest_filled": -7.98}}}, "runs_below": "They are those on the slab with its adsorbate, and any that ran out of memory. The references' had like inputs, and are left out with their warnings. The first steps were stopped after six on purpose, which the DFT code can call a failure.", "run_times": ["relaxations with a learned potential, and not DFT, 2 runs (65 atoms): 1 to 8 s each on one shared H100.", "anneals by molecular dynamics, and relaxations with a learned potential, and not DFT (65 atoms): 37 s on one shared H100.", "search for poses with the learned potential PET-MAD-S 1.6.0 and D3 (65 atoms): 147 s on 16 vCPUs (AMD EPYC).", "r²SCAN+rVV10 first steps from several poses in the DFT code (65 atoms): 480 s on 8 vCPUs (AMD EPYC).", "r²SCAN+rVV10 relaxation (65 atoms): 184 s on 8 vCPUs (AMD EPYC).", "r²SCAN+rVV10 forces at displaced structures, for vibrations, in the DFT code (65 atoms): 470 s on 8 vCPUs (AMD EPYC).", "r²SCAN+rVV10 single point (65 atoms): 552 s on 16 vCPUs (AMD EPYC).", "r²SCAN+rVV10 single point (65 atoms): 258 s on 8 vCPUs (AMD EPYC).", "rev-vdW-DF2 relaxation (65 atoms): 152 s on 8 vCPUs (AMD EPYC).", "rev-vdW-DF2 single point (65 atoms): 70 s on 8 vCPUs (AMD EPYC).", "vdW-DF2 relaxation (65 atoms): 142 s on 8 vCPUs (AMD EPYC).", "vdW-DF2 single point (65 atoms): 66 s on 8 vCPUs (AMD EPYC).", "RPBE relaxation (65 atoms): 139 s on 8 vCPUs (AMD EPYC).", "RPBE single point (65 atoms): 68 s on 8 vCPUs (AMD EPYC)."]}